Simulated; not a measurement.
{"formula": "Ce3Re2N6", "space_group": "I4/mmm", "property": "band gap", "method": {"name": "HSE06, without phonons or spin–orbit coupling", "program": "dft", "known_error": "In our tests HSE06 left no gap in two magnets that are measured to have one of about 1 eV or more."}, "notes": ["The calculation keeps the crystal's symmetry, so it could miss a gap that needs orbitals or charges to order, or atoms to pair.", "The remaining notes are on the crystal's structure and ground state.", "r²SCAN leaves the 4f electron of trivalent Ce at the Fermi level, which can make an insulator a metal. A partly filled 4f shell has several states in r²SCAN, and a calculation can end in one that is up to 0.1 eV per atom above the lowest."], "caution": "Some of these results are doubtful; see the notes after them.", "structure": {"cell": {"a": 3.911, "c": 19.125}, "sites": [["Ce", "2a", 0, 0, 0], ["Ce", "4e", 0, 0, 0.1836], ["Re", "4e", 0, 0, 0.409], ["N", "4e", 0, 0, 0.2993], ["N", "8g", 0, 0.5, 0.0875]], "relaxed_in": "r²SCAN", "starting_structure": "a calculated one, made by putting other elements into a structure from the Materials Project or the Crystallography Open Database and relaxing it with the learned potential PET-OMat"}, "values": {"band_gap_eV": 0.0, "sizes_of_the_largest_moments_within_atomic_spheres_μB": {"Ce": 0.9}}, "ground_state": {"method": "r²SCAN", "program": "dft", "energy_above_hull_meV_per_atom": 53, "band_gap_eV": 0.0, "band_gap_with_spin_orbit_eV": 0.0, "magnetic_order": "ferromagnetic"}, "notes_on_the_results": {"notes": ["Neither spin has a gap at the Fermi level in HSE06.", "The moments change markedly in HSE06: one on Ce is 0.83 μB and has turned over, against 0.43 μB in r²SCAN.", "HSE06's run for the gap ends with other moments than the ground state's: the net moment per formula unit goes from 1.40 to 0.62 μB and some moments are opposed to the others.", "The remaining notes are on the crystal's structure and ground state.", "DFT often gives a metal weak moments that the real one lacks, so this one's may not be real."]}, "run_times": {"this_property": ["HSE06 single point with band energies (11 atoms, 147 k-points, bands at 9 k-points, spin-polarised): 20 min on 16 vCPUs (Intel Xeon).", "PBEsol+U single point, 2 runs (11 atoms, 25 k-points, spin-polarised): 21 to 44 s each on 4 vCPUs (Intel Xeon).", "PBEsol+U search for the lowest filling of the orbitals (11 atoms, 25 k-points, spin-polarised, light settings): 14 min on 4 vCPUs (Intel Xeon).", "HSE06 single point with band energies, with its SCF unconverged, 2 runs (11 atoms, 147 k-points, bands at 9 k-points, spin-polarised): 3.4 to 11 min each on 16 vCPUs (Intel Xeon).", "Together these used 10 vCPU-hours."]}}